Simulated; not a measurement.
{"formula": "MnAuSn2", "space_group": "P-3m1", "property": "Mössbauer parameters", "of": {"nucleus": "197Au"}, "method": {"name": "r²SCAN", "program": "dft", "known_error": "Those of linear gold(I) were 11 to 38% too small, and those of square-planar gold(III) up to 1.9 mm/s off, most of all where the measured one is near zero. These runs use the DFT code's usual PAW data, as the ground state did."}, "notes": ["The hyperfine field rests on the calculated magnetic order, leaves out its orbital and dipolar parts, which can be as large, and isn't given as a value. It has hardly been tested at this nucleus, and may be several times off.", "Spin–orbit coupling is left out, which can move the gradients at and beside Au and Sn. In our tests it moved some heavy elements' by next to nothing, and Bi's in Bi₂Se₃ by over half.", "The gradients are those of the magnetic state, whose order, uneven filling of the orbitals or slight distortion can give a site a gradient or an asymmetry that the structure's symmetry forbids.", "The line was fitted to shifts from −1.47 to +2.45 mm/s, so one outside that range may be further off.", "The remaining notes are on the crystal's structure and ground state.", "r²SCAN puts grey tin, the reference for Sn, about 0.1 eV per atom too far below white tin, the metal (against the real difference in Mehl et al., arXiv:2010.07168). So a metal's formation energy can be about 0.1 eV too high for each Sn atom, as our fit to measured intermetallics also finds, with a wide scatter. That changes its energy above the hull only where elemental Sn is a competing phase.", "r²SCAN can give a metal moments that are too large, or that the real one lacks, and can choose the wrong order."], "values": {"sites": {"Au": {"isomer_shift_mm_per_s": null, "quadrupole_splitting_mm_per_s": -1.04, "Vzz_1e21_V_per_m2": -9.81, "asymmetry": 0, "Vzz_axis": "along c (towards a neighbouring Mn)", "contact_hyperfine_field_T": null}}}, "structure": {"cell": {"a": 4.327, "c": 5.414}, "sites": [["Mn", "1a", 0, 0, 0], ["Au", "1b", 0, 0, 0.5], ["Sn", "2d", "1/3", "2/3", 0.2522]], "relaxed_in": "r²SCAN", "starting_structure": "a guess, made by putting other elements into another crystal's structure, and relaxing or resizing it with learned potentials"}, "ground_state": {"method": "r²SCAN", "program": "dft", "energy_above_hull_meV_per_atom": 84, "magnetic_order": "antiferromagnetic"}, "notes_on_the_results": {"notes": ["The parameters are for atoms at rest. Velocities are for the γ ray of 77.3 keV. The splitting has the sign of eQVzz, for the ground level's tabulated quadrupole moment Q of +547 mb (Stone, IAEA, INDC(NDS)-0833, 2021).", "At Au the isomer shift comes out as +3.34 mm/s.", "At Au the calculation gives a contact hyperfine field of zero.", "By Löwdin's projections in the DFT code, Au's d orbitals hold 9.56 electrons, and dxy + dx²−y² − (dxz + dyz)/2 − dz² is +0.02, with z along the axis of Vzz. These counts move charge from anions to cations, so they compare only between sites with like neighbours, and to about 0.03 electron. A positive imbalance makes Vzz more positive, but uneven p orbitals, which aren't counted, often outweigh it.", "The isomer shift is against a source in Pt, from the density at the nucleus by a straight line that is fitted to the measured shifts of 12 sites. It misses those by nearly a fifth of their range, so the shift isn't given as a value."]}, "run_times": {"this_property": ["r²SCAN single point with electric field gradients (8 atoms, 2,888 k-points, spin-polarised): 54 s on 16 vCPUs (Intel Xeon).", "r²SCAN single point with electric field gradients on a coarser k-mesh as a check (8 atoms, 1,125 k-points, spin-polarised): 2.0 min on 4 vCPUs (Intel Xeon).", "r²SCAN single point (8 atoms, 1,458 k-points, spin-polarised): 23 s on 16 vCPUs (AMD EPYC).", "Together these used 28 vCPU-minutes."]}}